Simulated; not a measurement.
{"formula": "NaY2BiO6", "space_group": "R3", "property": "refractive index and optical absorption", "method": {"name": "r²SCAN by independent particles, moved to HSE06's gap, without excitons, local fields, phonons or spin–orbit coupling", "program": "dft", "known_error": "In our tests on 54 crystals with direct gaps over 1.2 eV, it missed the refractive index measured below the gap by 3% on average, while Abbe numbers were about a quarter too high, and absorption near the edge was often only half the measured."}, "notes": ["If p, d or f levels of Bi form a band edge, spin–orbit coupling mixes them, which can brighten a weak or forbidden transition, though not one that parity forbids, and can shrink the spread between polarisations.", "The onsets share the error of HSE06's gap. In our tests on 150 semiconductors to which it gave 1 to 4 eV, HSE06 missed the measured gap by 0.3 eV on average, and was up to about 1 eV too narrow in ionic ones.", "The remaining notes are on the crystal's structure and ground state.", "The gap in r²SCAN is typically 20 to 30% too narrow, by our tests."], "values": {"refractive_index_at_long_wavelengths": 1.96, "electronic_permittivity": 3.85, "refractive_index_at_589_nm": 2.03, "refractive_index_at_589_nm_by_polarisation": {"across c": 2.04, "along c": 2.0}, "birefringence_at_long_wavelengths": 0.036, "birefringence_at_589_nm": 0.038, "abbe_number": 19, "onset_of_direct_absorption_at_1_per_μm_eV": 3.58, "onset_above_band_gap_eV": 0.13, "onset_of_direct_absorption_at_10_per_μm_eV": 3.93, "direct_absorption_at_589_nm_per_μm": 0, "efficiency_of_an_ideal_solar_cell_0.5_μm_thick_by_direct_absorption_percent": 0.9}, "structure": {"cell": {"a": 5.729, "c": 15.207}, "sites": [["Na", "3a", 0, 0, 0], ["Y", "3a", 0, 0, 0.2203], ["Y", "3a", 0, 0, 0.7239], ["Bi", "3a", 0, 0, 0.5175], ["O", "9b", 0.0034, 0.3609, 0.7862], ["O", "9b", 0.0644, 0.6844, 0.2782]], "relaxed_in": "r²SCAN", "starting_structure": "a calculated one from the Alexandria database"}, "ground_state": {"method": "r²SCAN", "program": "dft", "energy_above_hull_meV_per_atom": 62, "magnetic_order": "none"}, "notes_on_the_results": {"notes": ["Every transition is moved up by 0.97 eV, which makes the least direct gap 3.56 eV, as in HSE06. The band gap in HSE06 is 3.45 eV, and without phonons nothing is absorbed between the two.", "The transition across r²SCAN's least direct gap, at Γ, is weak: its Kane energy 2|p|²/m is 0.85 eV, as a mean over polarisations (1.3 across c and 0.00 along c). That is summed over the 3 transitions within about 0.03 eV of the lowest. The first transition at that point whose mean Kane energy is 1 eV or more lies 0.23 eV higher.", "Some polarisation reaches 1 per μm at 3.57 eV, and at 3.74 eV all of them do, a spread of 0.18 eV. By axis, it is first reached at 3.57 eV across c and 3.74 eV along c.", "Up to 11 eV, the mean ε₂, smoothed by 0.1 eV, has peaks of 3.1 at 4.3 eV, 5.2 at 7.5 eV and 4.9 at 9.2 eV."]}, "run_times": {"this_property": ["HSE06 single point with band energies (10 atoms, 4×4×4 k-mesh, bands at 2 k-points): 37 s on 16 vCPUs (Intel Xeon).", "r²SCAN single point with independent-particle optics (10 atoms, 5×5×5 k-mesh, 83 bands, k·p interpolation between the k-points): 44 s on 4 vCPUs (Intel Xeon).", "r²SCAN single point with independent-particle optics (10 atoms, 5×5×5 k-mesh, 1 k-point for the optics, 27 empty bands): 17 s on 4 vCPUs (Intel Xeon).", "Together these used 14 vCPU-minutes."]}}